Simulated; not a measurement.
{"formula": "VCrInC", "space_group": "P-3m1", "property": "magnetic ground state among collinear orders", "method": {"name": "r²SCAN", "program": "dft", "known_error": "On metals of V to Ni other than oxides and halides in our tests, it told rightly whether a magnet has a net moment or is an antiferromagnet in 82 of 96, made strong magnets' net moments 14% too large on average, and gave moments to 13 of 22 that have no magnetic order. Its competing phases and elements may have used any of our builds. Put on one zero, their energies agreed within 0.13 meV per atom in nine of ten, but about one magnetic run in fifty ended in another state."}, "notes": ["The moments are spins alone, and a site's is that within a sphere whose radius is about 0.4 of its atom's shortest bond.", "r²SCAN puts the magnetic metals Cr, Fe and Co too low in energy beside many of their compounds, so one that has been made can seem unstable, most of all where that element is among its competing phases.", "Plain r²SCAN's moments in the antiferromagnetic metals that we tested were about right where the measured ones are large, but 1 to 2 μB too high where those are about 2 μB or less. Plain r²SCAN also gives moments, small or large, to many metals that have no magnetic order."], "caution": "Some of these results are doubtful; see the notes after them.", "values": {"magnetic_order": "antiferromagnetic", "kind_of_order_is_decided_in_this_method": true, "net_moment_μB_per_formula_unit": 0.0, "site_moments_μB": {"V": [0.23, -0.23], "Cr": [2.12, -2.12], "In": [0.04, -0.04]}, "list_of_orders": [{"order": "the ground state's order (spins opposed in all of the Cr–Cr pairs at 2.61 Å, none of the V–V pairs at 2.70 Å and all of the Cr–Cr pairs at 4.00 Å)", "energy_meV_per_magnetic_atom": -179}, {"order": "spins opposed in all of the Cr–Cr pairs at 2.61 Å, all of the V–V pairs at 2.70 Å and all of the Cr–Cr pairs at 4.00 Å", "energy_meV_per_magnetic_atom": -176}, {"order": "parallel spins (1.6 μB on Cr)", "energy_meV_per_magnetic_atom": 0}]}, "structure": {"cell": {"a": 3.05, "c": 13.397}, "sites": [["V", "2d", "1/3", "2/3", 0.0764], ["Cr", "2d", "1/3", "2/3", 0.4258], ["In", "2d", "1/3", "2/3", 0.7497], ["C", "1a", 0, 0, 0], ["C", "1b", 0, 0, 0.5]], "relaxed_in": "r²SCAN", "starting_structure": "a calculated one from the Open Quantum Materials Database"}, "ground_state": {"method": "r²SCAN", "program": "dft", "energy_above_hull_meV_per_atom": 71}, "notes_on_the_results": {"notes": ["By their coarse meshes of k-points, the list's energies can be several meV off.", "Spins are opposed in all of the Cr–Cr pairs at 2.66 Å and in none at 3.05 Å. The spins form (001) layers 2.0 to 11.4 Å apart, two up and two down.", "This is the lowest state found from 16 collinear starts. The list's distances and energies, per Cr, are from rougher runs with fewer k-points, on the structure relaxed from parallel spins. With the two compared states relaxed and with the full k-points, this state lies 192 meV per Cr below parallel spins. The list leaves out further states, from +2.9 up."]}}